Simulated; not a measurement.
{"formula": "AgInBr4", "space_group": "P-42c", "property": "electric field gradients and quadrupole couplings", "method": {"name": "r²SCAN+rVV10", "program": "dft", "known_error": "In our tests on 74 crystals, 83 quadrupole couplings of various elements lay typically 10% from the measured ones, and within 25% four times in five, though small ones can be far off."}, "notes": ["The gradients are for atoms at rest. Vzz is the tensor's principal value of largest size. A coupling is the size of eQVzz/h, for the isotope's tabulated quadrupole moment Q (Stone, IAEA, INDC(NDS)-0833, 2021).", "Spin–orbit coupling is left out, which can move the gradients at and beside In. In our tests it moved some heavy elements' by next to nothing, and Bi's in Bi₂Se₃ by over half.", "The remaining notes are on the crystal's structure and ground state.", "r²SCAN+rVV10 puts Cu's and Ag's filled d levels too high, so such a compound's gap is typically 1 to 2 eV too narrow, and can close."], "structure": {"cell": {"a": 5.808, "c": 11.74}, "sites": [["Ag", "2e", 0, 0, 0], ["In", "2b", 0.5, 0, 0.25], ["Br", "8n", 0.2717, 0.263, 0.6289]], "relaxed_in": "r²SCAN+rVV10", "starting_structure": "a calculated one, made by putting other elements into a structure from the Materials Project or the Crystallography Open Database and relaxing it with the learned potential PET-OMat"}, "values": {"sites": {"Ag": {"Vzz_1e21_V_per_m2": -0.77, "asymmetry": 0.0}, "In": {"Vzz_1e21_V_per_m2": -2.77, "asymmetry": 0.47, "isotope": "115In", "quadrupole_coupling_size_MHz": 51.7, "highest_NQR_line_MHz": 8.46}, "Br": {"Vzz_1e21_V_per_m2": 32.9, "asymmetry": 0.63, "Vzz_axis": "towards a neighbouring In", "isotope": "79Br", "quadrupole_coupling_size_MHz": 246, "highest_NQR_line_MHz": 131}}}, "ground_state": {"method": "r²SCAN+rVV10", "program": "dft", "energy_above_hull_meV_per_atom": 61, "magnetic_order": "none"}, "notes_on_the_results": {"notes": ["By Löwdin's projections, Br's p orbital along the axis of Vzz holds 1.59 electrons, and the two across it 1.89 each on average. These counts move charge from anions to cations, so they compare only between sites with like neighbours, and to about 0.03 electron. In our tests such counts followed large changes of a gradient, but not always those of about 10%."]}, "run_times": {"this_property": ["r²SCAN+rVV10 single point with electric field gradients (12 atoms, 100 k-points): 25 s on 4 vCPUs (Intel Xeon).", "r²SCAN+rVV10 single point (12 atoms, 100 k-points): 57 s on 4 vCPUs (Intel Xeon).", "Together these used 5.5 vCPU-minutes."]}}